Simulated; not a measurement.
{"formula": "MgMo2O2(PO4)2", "space_group": "P-1", "property": "magnetic ordering temperature, exchange couplings and magnons", "method": {"name": "r²SCAN+U (U = 2.7 eV on Mo) fit to collinear orders' energies, with a classical Monte Carlo", "program": "The DFT code and UppASD 6.0.2", "known_error": "On oxides and fluorides with a U it was mostly too low, and came within a quarter of the measured ordering temperature for 7 of 9 in our first test but only 1 of 11 in a second, where it gave 0.1 to 2 times the measured one, and it was far too high for a ferromagnetic iodide."}, "notes": ["The couplings are from the energies of collinear orders, with the relaxed crystal held. 27 runs were made, in cells of up to 30 atoms. The k-meshes have 24 to 48 points.", "The magnons are from linear spin-wave theory without anisotropy.", "The Curie–Weiss temperature is much rougher than an ordering temperature, and can have the wrong sign where couplings compete.", "A coupling's neighbours are the number of such pairs that an atom of its first site has, on average.", "With a U the couplings and magnons may still be too strong. Classical spins order too low, which can hide that in the temperature.", "An element's sites are numbered as they come in the structure.", "The remaining notes are on the crystal's structure and ground state.", "The gap in r²SCAN+U may be too narrow, but a U on Mo or W can also open a gap in a crystal that is really a metal.", "r²SCAN+U can choose the wrong magnetic order, or give one to a crystal that really has none."], "caution": "Some of these results are doubtful; see the notes after them.", "structure": {"cell": {"a": 5.152, "b": 5.559, "c": 7.349, "alpha": 113.13, "beta": 110.57, "gamma": 88.77}, "sites": [["Mg", "1a", 0, 0, 0], ["Mo", "1b", 0, 0, 0.5], ["Mo", "1c", 0, 0.5, 0], ["P", "2i", 0.3665, 0.6088, 0.736], ["O", "2i", 0.052, 0.8734, 0.2431], ["O", "2i", 0.2372, 0.7087, 0.9104], ["O", "2i", 0.3089, 0.3078, 0.6261], ["O", "2i", 0.2585, 0.7485, 0.5882], ["O", "2i", 0.3128, 0.3165, 0.1563]], "relaxed_in": "r²SCAN+U (U = 2.7 eV on Mo)", "starting_structure": "a calculated one from the Materials Project"}, "values": {"neel_temperature_K": 63, "mean_field_temperature_K": 140, "curie_weiss_temperature_K": 54, "model_keeps_the_order": true, "magnon_bandwidth_meV": 101, "fastest_magnon_speed_km_per_s": 6.0, "slowest_magnon_speed_km_per_s": 1.8, "mean_spins_with_what_they_induce_μB": {"Mo1": 1.0, "Mo2": 3.0}, "chief_couplings": [{"pair": "Mo1–Mo2", "distance_Å": 3.63, "neighbours": 2, "spins": "parallel", "J_meV": 15.8}, {"pair": "Mo1–Mo2", "distance_Å": 5.2, "neighbours": 2, "spins": "opposed", "J_meV": -0.07}, {"pair": "Mo1–Mo2", "distance_Å": 5.41, "neighbours": 2, "spins": "opposed", "J_meV": 0.29}, {"pair": "Mo1–Mo2", "distance_Å": 6.47, "neighbours": 2, "spins": "parallel", "J_meV": 0.34}, {"pair": "Mo2–Mo2", "distance_Å": 5.15, "neighbours": 2, "spins": "opposed", "J_meV": -0.6}, {"pair": "Mo2–Mo2", "distance_Å": 5.56, "neighbours": 2, "spins": "opposed", "J_meV": -0.39}, {"pair": "Mo2–Mo2", "distance_Å": 7.27, "neighbours": 2, "spins": "parallel", "J_meV": -1.6}, {"pair": "Mo1–Mo1", "distance_Å": 5.56, "neighbours": 2, "spins": "opposed", "J_meV": -4.9}, {"pair": "Mo1–Mo1", "distance_Å": 7.27, "neighbours": 2, "spins": "parallel", "J_meV": -0.24}]}, "ground_state": {"method": "r²SCAN+U", "program": "dft", "energy_above_hull_meV_per_atom": 36, "magnetic_order": "antiferromagnetic"}, "notes_on_the_results": {"notes": ["They are fitted to E = −Σ J e·e over pairs of unit vectors, so a positive J favours parallel spins. There are 16 couplings, out to 7.3 Å, which take in those of longer bonds. Of the couplings, 7 are too small to tell from none, and taken as none. The fit has no separate term for one bond within that reach, at 7.24 Å, so its coupling is either missing or taken in by others. The fit misses the energies by 0.09 meV per spin, where those energies span 38 meV per spin.", "All of one atom's couplings add up to: Mo1 +41.0, Mo2 +30.4 meV. In such a sum each counts as positive where it favours this order. In the model, parallel spins lie 5.4 meV per spin above this order, with the structure held.", "In the model this order is stable against every small turn, so no spiral, canting or other order lies lower.", "With the same couplings, quantum spins that all had one S would have mean-field and Curie–Weiss temperatures (S + 1)/S times as large as these classical ones. But the model's moments differ in size, and if the real spins do too, no such factor holds.", "The remaining notes are on the crystal's structure and ground state.", "The crystal's relaxation moved far from the starting structure."]}, "run_times": {"this_property": ["r²SCAN+U single point, 25 runs (30 atoms, spin-polarised): from 12 s (24 k-points) to 35 s (36 k-points) on 16 vCPUs (Intel Xeon), summing to 8.6 min.", "r²SCAN+U single point, 2 runs (15 atoms, 48 k-points, spin-polarised): 21 to 24 s each on 4 vCPUs (Intel Xeon).", "UppASD, classical Heisenberg Monte Carlo temperature scan with the model's ground state and spin waves (4 spins and 26 couplings per cell, supercells of some thousands of spins): 18 s on 16 vCPUs (AMD EPYC).", "Together these used 2.4 vCPU-hours."]}}